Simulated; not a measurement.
{"formula": "CaIrPdSi2", "space_group": "I-4m2", "property": "Mössbauer parameters", "of": {"nucleus": "193Ir"}, "method": {"name": "r²SCAN", "program": "dft", "known_error": "These runs use's own PAW data, which differ from the ground state's."}, "notes": ["Spin–orbit coupling is left out, which can move the gradients at and beside Ir. In our tests it moved some heavy elements' by next to nothing, and Bi's in Bi₂Se₃ by over half."], "structure": {"cell": {"a": 4.105, "c": 10.051}, "sites": [["Ca", "2a", 0, 0, 0], ["Ir", "2c", 0, 0.5, 0.25], ["Pd", "2d", 0, 0.5, 0.75], ["Si", "4e", 0, 0, 0.3773]], "relaxed_in": "r²SCAN", "starting_structure": "a calculated one from the Open Quantum Materials Database"}, "values": {"sites": {"Ir": {"isomer_shift_mm_per_s": 0.01, "quadrupole_splitting_mm_per_s": -1.56, "Vzz_1e21_V_per_m2": -10.1, "asymmetry": 0, "Vzz_axis": "along c"}}}, "ground_state": {"method": "r²SCAN", "program": "dft", "energy_above_hull_meV_per_atom": 44, "magnetic_order": "none"}, "notes_on_the_results": {"notes": ["The parameters are for atoms at rest. Velocities are for the γ ray of 73 keV. The splitting has the sign of eQVzz, for the ground level's tabulated quadrupole moment Q of +751 mb (Stone, IAEA, INDC(NDS)-0833, 2021).", "By Löwdin's projections in the DFT code, Ir's d orbitals hold 8.14 electrons, and dxy + dx²−y² − (dxz + dyz)/2 − dz² is −0.13, with z along the axis of Vzz. These counts move charge from anions to cations, so they compare only between sites with like neighbours, and to about 0.03 electron. A positive imbalance makes Vzz more positive, but uneven p orbitals, which aren't counted, often outweigh it.", "The isomer shift is against Ir metal, from the density at the nucleus by a straight line that is fitted to the measured shifts of 7 sites. So few sites make the known error itself unsure, and five of them are complex ions, which we calculated in salts of our own choice."]}, "run_times": {"this_property": ["r²SCAN single point with electric field gradients (5 atoms, 4,608 k-points): 75 s on 4 vCPUs (Intel Xeon).", "r²SCAN single point with electric field gradients on a coarser k-mesh as a check (5 atoms, 2,304 k-points): 21 s on 4 vCPUs (Intel Xeon).", "r²SCAN single point (5 atoms, 1,125 k-points): 10 s on 4 vCPUs (AMD EPYC).", "Together these used 7.1 vCPU-minutes."]}}